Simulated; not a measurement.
{"formula": "EuNiGe", "space_group": "P2_1/c", "property": "Bader charges", "method": {"name": "r²SCAN, with Bader's analysis of the density", "program": "our DFT code", "known_error": "In our tests on over 100 crystals, our DFT code's and VASP's mean charges of an element differed by 0.01 e in the median, and by about 0.3 e at most, in perchlorates, where our DFT code's match a calculation with all the electrons."}, "notes": ["A Bader charge is not an oxidation state: in a salt it's usually smaller, and in an alloy it also counts how the atoms share the space.", "Our own script averages the atoms' charges, and gives any maximum of the density on a bond between two like atoms of a non-metal or metalloid to those atoms.", "Electrons between the atoms, as in an electride, count as an atom's unless the density has a maximum there.", "The remaining notes are on the crystal's structure and ground state.", "r²SCAN puts Eu's filled 4f levels too high, which narrows the gap of a compound of divalent Eu or closes it, and its volume can be 5% too small. It also binds trivalent Eu too weakly, by about 0.6 eV for each Eu atom beyond its usual error, in our test against measurement.", "r²SCAN can choose the wrong magnetic order in a metal."], "structure": {"cell": {"a": 6.101, "b": 6.156, "c": 7.513, "beta": 120.46}, "sites": [["Eu", "4e", 0.1975, 0.1394, 0.394], ["Ni", "4e", 0.3868, 0.5952, 0.3262], ["Ge", "4e", 0.2752, 0.6455, 0.5765]], "relaxed_in": "r²SCAN", "starting_structure": "a calculated one from the Materials Project"}, "values": {"mean_charges_e": {"Eu": 1.29, "Ni": -0.58, "Ge": -0.71}, "mean_basin_volumes_Å3": {"Eu": 20.5, "Ni": 17.0, "Ge": 23.3}}, "ground_state": {"method": "r²SCAN", "program": "our DFT code", "energy_above_hull_meV_per_atom": 0, "magnetic_order": "ferromagnetic"}, "run_times": {"this_property": ["Our DFT code, r²SCAN single point with Bader charges (12 atoms, 392 k-points, spin-polarised): 1.8 min on 16 vCPUs (AMD EPYC)."]}}